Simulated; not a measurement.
{"formula": "BaAg7Zn5", "space_group": "Imm2", "property": "relaxed structure and formation energy", "method": {"name": "r²SCAN", "program": "dft", "known_error": "On alloys and other crystals with few anions or none in our tests, it missed measured formation enthalpies by 0.05 eV per atom and volumes by 1.5% on average. Its competing phases and elements may have used any of our builds. Put on one zero, their energies agreed within 0.13 meV per atom in nine of ten, but about one magnetic run in fifty ended in another state."}, "notes": ["A learned potential took the relaxation's first steps, and DFT finished it. No distortion of lower symmetry was looked for, except any that an order of spins or orbitals brings, so the crystal may be unstable against one.", "The hull is built from a list of measured and predicted phases of these elements, in the same method. Most of those were relaxed by a learned potential and then loosely by DFT, which in a few left the potential's cell as it was.", "In our tests the cohesive energies of 22 transition metals missed by 0.4 eV per atom on average, and a compound carries its elements' errors in proportion.", "The states at the Fermi level are averaged over about 0.1 eV.", "A label such as Ag1 counts that element's sites, in the structure's order.", "The formation energy is relative to bcc Ba, fcc Ag and hcp Zn.", "Our list of phases has no other structure of this formula, so none was compared."], "values": {"formation_energy_eV_per_atom": -0.101, "energy_above_hull_meV_per_atom": 39, "cohesive_energy_eV_per_atom": 2.37, "band_gap_eV": 0.0, "states_at_fermi_level_per_eV_per_atom": 0.34, "unenhanced_sommerfeld_coefficient_mJ_per_K2_per_mol_of_atoms": 0.8, "density_g_per_cm3": 8.57, "volume_Å3_per_atom": 18.18, "magnetic_order": "none", "dimensions_of_bonding": 3, "is_polar": true, "nearest_neighbours_Å": {"Zn–Zn": 2.61, "Ag–Zn": 2.72, "Ag–Ag": 2.79, "Ba–Ag": 3.33}, "neighbours": {"Ba": "10 Ag at 3.33 to 3.39 Å and 10 Zn (2 at 3.49, 4 at 3.60 and 4 at 3.61 Å)", "Ag1": "6 Zn (2 at 2.80 and 4 at 2.83 Å), 7 Ag (1 at 2.84, 2 at 2.99 and 4 at 3.31 Å) and 1 Ba at 3.33 Å", "Ag2": "9 Ag at 2.84 to 3.26 Å, 4 Zn at 2.92 Å and 1 Ba at 3.37 Å", "Ag3": "4 Zn at 2.74 Å, 6 Ag (2 at 2.88, 2 at 2.93 and 2 at 3.09 Å) and 2 Ba at 3.39 Å [distorted icosahedron]", "Ag4": "5 Zn (2 at 2.72, 2 at 2.74 and 1 at 3.13 Å), 5 Ag at 2.87 to 3.09 Å and 2 Ba at 3.39 Å [distorted icosahedron]", "Ag5": "8 Ag at 2.79 to 3.31 Å, 5 Zn (1 at 2.85, 2 at 2.87 and 2 at 2.91 Å) and 1 Ba at 3.35 Å", "Zn1": "4 Zn at 2.68 Å, 6 Ag (2 at 2.80, 2 at 2.85 and 2 at 3.13 Å) and 2 Ba at 3.49 Å [distorted icosahedron]", "Zn2": "3 Zn (2 at 2.61 and 1 at 2.68 Å), 7 Ag at 2.72 to 2.92 Å and 2 Ba at 3.60 and 3.61 Å [icosahedron]"}, "lowest_mixture_of_other_formulas": [{"formula": "BaAg4Zn9", "space_group": "I4/mcm", "share_of_atoms": 0.568, "formation_energy_eV_per_atom": -0.174, "structure_is_from": "Alexandria"}, {"formula": "BaAg13", "space_group": "Fm-3c", "share_of_atoms": 0.374, "formation_energy_eV_per_atom": -0.075, "structure_is_by_analogy": true}, {"formula": "BaAg3Zn2", "space_group": "Cmcm", "share_of_atoms": 0.058, "formation_energy_eV_per_atom": -0.225, "structure_is_from": "OQMD"}], "energy_above_that_mixture_meV_per_atom": 39}, "structure": {"cell": {"a": 5.222, "b": 9.489, "c": 9.537}, "sites": [["Ba", "2a", 0, 0, 0], ["Ag", "2a", 0, 0, 0.3489], ["Ag", "2a", 0, 0, 0.6468], ["Ag", "2b", 0, 0.5, 0.2733], ["Ag", "4d", 0, 0.2728, 0.505], ["Ag", "4d", 0, 0.353, 0.0035], ["Zn", "2b", 0, 0.5, 0.7428], ["Zn", "8e", 0.2498, 0.2535, 0.7542]], "relaxed_in": "r²SCAN", "before_relaxation": {"source": "a calculated one from the Alexandria database", "space_group": "Imm2", "cell": {"a": 5.343, "b": 9.548, "c": 9.618}, "sites": [["Ba", "2a", 0, 0, 0], ["Ag", "2a", 0, 0, 0.3477], ["Ag", "2a", 0, 0, 0.6474], ["Ag", "2b", 0, 0.5, 0.2744], ["Ag", "4d", 0, 0.2752, 0.5048], ["Ag", "4d", 0, 0.3517, 0.0026], ["Zn", "2b", 0, 0.5, 0.7374], ["Zn", "8e", 0.2495, 0.2527, 0.7542]]}}, "notes_on_the_results": {"notes": ["The relaxed crystal is itself among the listed phases, one from Alexandria.", "No lower state came from starting with parallel spins."]}, "run_times": {"relaxation_and_ground_state": ["The learned potential PET-MAD, first guess at the structure, which DFT may not use (13 atoms): 9 s on 4 vCPUs (AMD EPYC).", "r²SCAN single point, 4 runs (13 atoms): from 24 s (45 k-points, spin-polarised) to 42 s (144 k-points, spin-polarised, light settings) on 4 vCPUs (AMD EPYC), summing to 2.2 min.", "r²SCAN single point (13 atoms, 360 k-points): 17 s on 16 vCPUs (AMD EPYC).", "r²SCAN relaxation (13 atoms, 160 k-points, 5 steps): 18 s on 16 vCPUs (AMD EPYC).", "r²SCAN single point with band energies (13 atoms, 180 k-points, bands at 204 k-points): 36 s on 16 vCPUs (AMD EPYC).", "Together these used 28 vCPU-minutes."]}}